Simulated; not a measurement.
{"formula": "SnSeS", "space_group": "P3m1", "property": "point defect", "of": {"defect": "F on Se's site"}, "method": {"name": "HSE06 supercell at one k-point, with the atoms held where r²SCAN+rVV10 left them after a search in PBEsol, and corrected for its size", "program": "VASP 6.6.1, with our DFT code for the band gap and the permittivities, and pydefect 0.10.1 for the correction"}, "notes": ["Charges from +1 to −1 were calculated, in a supercell of 54 atoms whose images lie 11.2 Å apart. There, at one mean-value k-point, away from Γ, VASP relaxed ten defect structures with PBEsol, and then, with r²SCAN+rVV10, the best at each charge that the defect held. A relaxation stops, often at its first step in the second functional, once it is predicted to gain under 4 meV more in the first or 8 meV in the second, and that gain is counted. One that runs out of steps may have up to 50 meV left. The size correction (after Kumagai and Oba) uses a static permittivity of 6.7 to 19.0 by axis.", "Only the nearest neighbours are listed, so longer bonds may be left out.", "The remaining notes are on the crystal's structure and ground state.", "The gap in r²SCAN+rVV10 is typically 20 to 30% too narrow, by our tests.", "With spin–orbit coupling a gap in r²SCAN+rVV10 is usually too narrow, so it needn't be nearer the real one than the gap without."], "caution": "Some of these results are doubtful; see the notes after them.", "structure": {"cell": {"a": 3.744, "c": 6.097}, "sites": [["Sn", "1a", 0, 0, 0], ["Se", "1b", "1/3", "2/3", 0.2611], ["S", "1c", "2/3", "1/3", 0.7624]], "relaxed_in": "r²SCAN+rVV10", "starting_structure": "a calculated one from the Materials Project"}, "values": {"host_band_gap_eV": 1.62, "stable_charges": [1, 0], "further_charges_may_be_stable": true, "transition_levels": [{"charges": "+1/0", "above_valence_band_eV": null, "below_conduction_band_eV": null}]}, "ground_state": {"method": "r²SCAN+rVV10", "program": "our DFT code", "energy_above_hull_meV_per_atom": 14, "magnetic_order": "none"}, "notes_on_the_results": {"notes": ["VASP then ran HSE06 on three of the defect's structures and on the perfect cell, with the atoms held. Those are the states that were stable in r²SCAN or might become so, and the hybrid hasn't tested any other charge. The valence-band top is the perfect cell's highest level, moved by r²SCAN's step from its k-point to the true top, and the gap of 1.6 eV is HSE06's by our DFT code. These values leave out spin–orbit coupling, which narrows the ground state's gap by 0.12 eV.", "As the Fermi level rises through the gap, the defect's charge goes from +1 to 0. (+1/0) isn't settled: at a charge of 0, the search for a trapped electron found only one that has at most a quarter of its orbital on any one atom, and whose depth this method can't give. It isn't known whether the defect can turn negative.", "Counting from the valence-band top, the study from r²SCAN+rVV10's energies, in the same gap, has (+1/0) not settled.", "At a charge of +1, it has 3 Sn at 2.34 to 2.46 Å, where Se had 3 Sn at 2.68 Å, and lies 0.7 Å off the site.", "At a charge of −1 the extra electrons spread widely from each of the search's usual starting structures that settled in PBEsol, whose conduction band lies too low. So four distorted starting structures were relaxed again at a k-point where that band lies 0.25 eV higher. None gave a settled structure with those electrons localised in the gap. A DX centre isn't ruled out.", "These further numbers aren't settled. By HSE06's own states, at +1, 0 and −1, (+1/0) lies 0.02 eV inside the conduction band. The energy of an electron in a wide orbital depends on the cell. At its one k-point, the perfect crystal's lowest empty level lies 0.35 eV above the conduction-band bottom, and the electron gains up to 0.10 eV by exchange with itself.", "The remaining notes are on the crystal's structure and ground state.", "Another structure of this formula, one from OQMD in space group Pmn2_1, lies 9 meV per atom below the crystal."], "on_the_method": {"known_error": "Twenty donors' levels were 0.13 eV from measured ones on average, but the eight deeper than 0.1 eV were 0.3 off and the worst 1.2."}}, "run_times": {"this_property": ["Our DFT code, r²SCAN single point, 2 runs (3 atoms): 6 s (144 k-points) and 11 s (600 k-points) on 4 vCPUs (AMD EPYC).", "Our DFT code, r²SCAN single point with band energies, 3 runs (3 atoms, 144 k-points): from 6 s (bands at 35 k-points) to 8 s (bands at 127 k-points) on 4 vCPUs (AMD EPYC), summing to 20 s.", "Our DFT code, HSE06 single point with band energies (3 atoms, 243 k-points, bands at 5 k-points): 41 s on 16 vCPUs (Intel Xeon).", "Our DFT code, r²SCAN single point with band energies (3 atoms, 288 k-points, bands at 4 k-points): 4 s on 4 vCPUs (Intel Xeon).", "Our DFT code, r²SCAN DFPT Γ-point phonons, permittivity and Born charges with their ground state (3 atoms, 243 k-points, further k-points of its own for the field's response): 44 s on 4 vCPUs (Intel Xeon).", "pydefect, finite-size charge corrections, 18 runs: 2 to 3 s each on 4 vCPUs, summing to 44 s.", "Its runs, timed or not, include those on the perfect crystal, and the semilocal search for the defect's structures."]}}